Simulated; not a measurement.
{"formula": "NaCaScF6", "space_group": "P4_2nm", "property": "orbital make-up of the electronic states", "method": {"name": "r²SCAN, with Löwdin's projections of the states", "program": "our DFT code", "known_error": "In our tests on 61 crystals, our DFT code and VASP agreed within 0.05 eV on a centre and 1 point on a share nine times in ten, but another choice of orbitals often changes a share by 10 to 60% of itself, and typically moves a centre by 0.1 eV, or by 0.3 for an early metal's d and 0.7 for a metal's p."}, "notes": ["Our DFT code projects the states on free atoms' orbitals, made orthogonal by Löwdin's method, and our own script averages over energy, so counts and shares are approximate.", "A shell's centre is the mean energy of the middle 80% of its filled states, over all its element's atoms, and its marks are the means around their 10% and 90% points. Its count includes its share of the bonds, so a formally empty shell has one too.", "What a shell has below the lowest energy that is counted, as in the 2s bands of N, O and F, is left out, so its count can be short.", "Energies are from the valence-band top, and states are counted down to −12 eV. A shell may have gaps between its marks, so its centre is a mean and needn't be a level. Weight in a distant band can pull a mark far out, and the centre too.", "The shares of the highest filled and the lowest empty state are means over any states that are degenerate with them. Those within 0.3 eV can differ, since a flatter band nearby can outweigh that state.", "The rest of the states lies in shells that aren't named, such as most elements' outer s, or in no orbital, as between the atoms. Most metals' empty p shells aren't projected on, so their neighbours' counts and shares take in part of that weight.", "The empty d shell of Ca is projected on for the shares, and not for the counts.", "The d shells of Ca and Sc are wide enough to take in part of the neighbours' states, so their weight in the filled states can be too high.", "The remaining notes are on the crystal's structure and ground state.", "The gap of a halide in r²SCAN is typically 25 to 35% too narrow, by our tests."], "structure": {"cell": {"a": 5.051, "c": 10.167}, "sites": [["Na", "2a", 0, 0, 0], ["Ca", "2a", 0, 0, 0.3312], ["Sc", "2a", 0, 0, 0.6656], ["F", "4c", 0.1846, 0.1846, 0.5143], ["F", "4c", 0.1884, 0.1884, 0.8145], ["F", "4c", 0.2165, 0.2165, 0.1695]], "relaxed_in": "r²SCAN", "starting_structure": "a calculated one from the Alexandria database"}, "values": {"filled_shells": {"Sc 3d": {"electrons_per_atom": 1.0, "centre_eV": -1.81, "lower_mark_eV": -2.2, "upper_mark_eV": -1.2}, "F 2p": {"electrons_per_atom": 5.7, "centre_eV": -1.1, "lower_mark_eV": -2.0, "upper_mark_eV": -0.3}}, "shares_within_0.3_eV_of_the_valence_band_top_percent": {"F 2p": 99}, "shares_within_0.3_eV_of_the_conduction_band_bottom_percent": {"Sc 3d": 89, "F 2p": 8, "Ca 3d": 1, "the rest": 2}, "shares_of_the_highest_filled_state_percent": {"F 2p": 100}, "shares_of_the_lowest_empty_state_percent": {"Sc 3d": 75, "F 2p": 7, "Ca 3d": 1, "the rest": 18}}, "ground_state": {"method": "r²SCAN", "program": "our DFT code", "energy_above_hull_meV_per_atom": 25, "magnetic_order": "none"}, "run_times": {"this_property": ["Our DFT code, r²SCAN single point with density of states, 2 runs (18 atoms, 75 k-points, 726-point k-mesh for the density of states): 28 to 33 s each on 16 vCPUs (Intel Xeon).", "Of these, the runs added for the analysis of the shells (methods run: r²SCAN) used 7.5 vCPU-minutes.", "Of these, the runs added for the analysis of the band edges (methods run: r²SCAN) used 8.8 vCPU-minutes.", "A calculation may also rest on runs that weren't added for it."]}}